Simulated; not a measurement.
{"formula": "MgPd8Cu2", "space_group": "C2/m", "property": "optical response and colour of a metal", "method": {"name": "r²SCAN", "program": "dft", "known_error": "In our tests on 21 metals, its reflectance near 633 nm missed the measured one by 4 percentage points in the median, but by 19 to 28 in copper, TiN and AuAl₂, and in an earlier test by 38 in VN."}, "notes": ["The spectrum is that of independent particles, without local fields or spin–orbit coupling. The free electrons' damping isn't calculated, but taken as 0.1 eV. The transitions between bands are smeared by 0.1 eV, and their lifetimes, which would smooth peaks and dips, are left out.", "A reflectance is a flat surface's at normal incidence, and the colour is that of its mirror reflection in daylight. They and ε are means over polarisations. The film is free-standing and has that mean ε, and the sunlight is AM1.5G. The sphere is far smaller than the wavelength, and a value for a range is a mean over photon energy.", "The lowest plasmon is taken as the first energy at which ε₁ rises through zero with an ε₂ under 2, or under 5 if that zero is sharp. The strongest peak of energy loss can lie far higher."], "values": {"unscreened_plasma_energy_of_free_electrons_eV": 4.03, "least_unscreened_plasma_energy_over_polarisations_eV": 3.33, "polarisation_of_plasmon_and_onset": "in the direction in which the crystal conducts best", "lowest_plasmon_eV": 7.34, "interband_onset_eV": null, "reflectance_percent": {"450 nm": 58, "550 nm": 63, "633 nm": 66, "650 nm": 67}, "permittivity_at_633_nm": {"ε1": -11, "ε2": 19}, "interband_ε2": {"0.5 eV": 81, "0.75 eV": 63, "1 eV": 50, "1.25 eV": 40, "1.5 eV": 29, "2 eV": 19, "3 eV": 11, "5 eV": 5.5}, "plasmonic_quality_−ε1/ε2_at_633_nm": 0.56, "colour_CIELAB": {"L*": 84, "a*": 0, "b*": 4, "C*": 4}, "sunlight_absorbed_by_an_opaque_piece_percent": 32, "daylight_through_a_10_nm_film_percent": 24, "width_of_hyperbolic_range_eV": 0.0, "absorption_of_a_small_sphere_in_water_um2_per_um3": {"400 to 700 nm": 18, "700 to 1350 nm": 3.7}, "mean_interband_ε2_from_800_to_2500_nm": 51}, "structure": {"cell": {"a": 13.797, "b": 3.882, "c": 6.203, "beta": 107.07}, "sites": [["Mg", "2a", 0, 0, 0], ["Pd", "4i", 0.0965, 0, 0.4602], ["Pd", "4i", 0.1825, 0, 0.9156], ["Pd", "4i", 0.3585, 0, 0.8031], ["Pd", "4i", 0.4525, 0, 0.2708], ["Cu", "4i", 0.2725, 0, 0.3627]], "relaxed_in": "r²SCAN", "starting_structure": "a calculated one from the Alexandria database"}, "ground_state": {"method": "r²SCAN", "program": "dft", "energy_above_hull_meV_per_atom": 18, "magnetic_order": "none"}, "notes_on_the_results": {"notes": ["The free electrons' plasma energy is 4.03 eV (4.5 at 52° from a, 4.2 along b and 3.3 at 35° from c). The plasmon is given for light polarised in the direction in which the crystal conducts best. With the transitions between bands, the lowest plasmon lies at 7.34 eV, where that polarisation's ε₁ rises through zero and ε₂, with the free electrons' part, is 1.9.", "For light polarised in the direction in which the crystal conducts best, the ε₂ of the transitions between bands is already over 1 at 0.3 eV, the lowest energy that is looked at, so no onset is given. A clear window, in which it stays under 1 just above the plasmon, is looked for only where the plasmon lies under 5 eV.", "At 633 nm, depending on the polarisation, the reflectance runs from 64 to 69%, a contrast of 5 points.", "The absorption of a small sphere of it in water has no strong, clear peak between 0.5 and 5 eV, but rises to 93 μm² per μm³ by 5 eV. The sphere's plasmon needs ε₁ near −3.5 and a small ε₂.", "From 7.34 eV to 7.43 eV, ε₁ is negative for one polarisation and positive for another. But to count as hyperbolic it has to be larger in size than ε₂ in both, and no such range is 0.05 eV wide. Within that stretch it comes nearest at 7.38 eV, where ε is −0.07 + 2.0i along b and 0.06 + 1.9i at 48° from a."]}, "run_times": {"this_property": ["r²SCAN single point with independent-particle optics (11 atoms, 432 k-points, 187 bands, k·p interpolation between the k-points): 84 s on 16 vCPUs (AMD EPYC)."]}}